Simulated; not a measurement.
{"formula": "MgMnF4", "space_group": "Cmmm", "property": "magnetocrystalline anisotropy and orbital moments", "method": {"name": "r²SCAN with spin–orbit coupling, in the projected form, by second variation", "program": "dft", "known_error": "On insulators with first-row d³ or high-spin d⁵ ions in our tests, it missed the measured anisotropy by up to 0.35 meV per magnetic atom. On eight of those in the DFT code, second variation missed by up to 0.13 meV, which was half of that crystal's measured value, and gave the wrong sign for one with a tiny anisotropy. r²SCAN has no unique form for spins that can tilt. On 60 random magnets with small cells, in the DFT code but with older PAW data and coarser k-meshes, the spin–orbit part in its multicollinear form, which we trust less, differed from the projected form's by a median of 21%, and had the other sign for 6. In the projected form, second variation came within 10% of self-consistent runs for 56 of the 58 of those that had both."}, "notes": ["These values belong to the calculated collinear order, which may well not be the real one, and another order would have others.", "The anisotropy field is 2K/M, the magnetic hardness is √(K/μ₀M²), and the bound on the energy product is for a coercivity as large as that field.", "The anisotropy is for 0 K, and includes the dipolar energy. We haven't tested the orbital moments against measurements.", "An element's sites are numbered as they come in the structure.", "The remaining notes are on the crystal's structure and ground state.", "In our tests on five chlorides and bromides, the gap in r²SCAN with a U was up to 1.5 eV too narrow. We have tested no fluoride, whose gap may be several eV too narrow.", "r²SCAN+U can choose the wrong magnetic order, or give one to a crystal that really has none."], "caution": "Some of these results are doubtful; see the notes after them.", "structure": {"cell": {"a": 6.771, "b": 6.739, "c": 3.164}, "sites": [["Mg", "2a", 0, 0, 0], ["Mn", "2c", 0.5, 0, 0.5], ["F", "4h", 0.1871, 0, 0.5], ["F", "4i", 0, 0.2924, 0]], "relaxed_in": "r²SCAN+U (U = 1.7 eV on Mn)", "starting_structure": "a calculated one from the Open Quantum Materials Database"}, "values": {"anisotropy_constant_MJ_per_m3": 0.19, "anisotropy_energy_meV_per_magnetic_atom": 0.086, "easy_axis": "c", "hard_axis": "a", "direction_is_clear_of_the_known_error": false, "anisotropy_field_T": 0.6, "magnetic_hardness_parameter": 0.61, "bound_on_the_energy_product_kJ_per_m3": 130, "spin_magnetisation_T": 0.81, "orbital_moments_μB": {"spins along c": {"Mn": 0.002}, "spins along b": {"Mn": 0.002}}}, "ground_state": {"method": "r²SCAN+U", "program": "dft", "energy_above_hull_meV_per_atom": 13, "magnetic_order": "ferromagnetic", "kind_of_order_is_decided_in_this_method": false}, "notes_on_the_results": {"notes": ["Spin–orbit coupling is added to the collinear state by second variation. In r²SCAN the spin moments within atomic spheres are Mn 4.26, F1 0.03, F2 0.06 μB. This calculation leaves out the U, so its moments and gap differ from the ground state's. Without spin–orbit coupling, and on a rough k-mesh, the gap is about 3.2 eV.", "The easiest direction comes out as c. Spins along b cost 0.086 meV per magnetic atom more, and along a, the hardest, 0.093. The barrier between the first two is K = 0.191 MJ/m³. In our tests on insulators semilocal functionals have missed by as much as this K, so which direction is easiest is in some doubt.", "In meV per magnetic atom, the energy along b less that along c is made of −0.003 from spin–orbit coupling in second variation and +0.089 from the dipolar fields between the atoms (without a sample's shape). Half the change in each element's spin–orbit energy is Mg +0.000, Mn +0.000, F −0.003. That splits what two elements cause together equally between them, and would add up to the first part if second order were exact.", "Orbital moments are means over a site's atoms, projected on orthogonalised (Löwdin) atomic orbitals, in second variation, and positive where parallel to the atom's spin.", "The dipolar part is summed over the spin density of the run without spin–orbit coupling. It leaves out each atom's field on itself, taking an atom to be all the points that lie nearest to it. With touching spheres as the atoms, it would be +0.083 meV per magnetic atom, in place of +0.089.", "In its projected form, r²SCAN sees the spin density only along the direction that is being tested, so a tilt of the spins away from that direction has no exchange field.", "The finest k-mesh has 1,024 points, with a smearing of 0.05 eV. The directions are compared by their free energies at that smearing. The PAW data and the cutoff, of 627 eV, are the defaults of the DFT code.", "The remaining notes are on the crystal's structure and ground state.", "Another structure of this formula, one from Alexandria in space group P2_1/c, lies 7 meV per atom below the crystal.", "The magnetic order is undecided, since the lowest states are too close to rank with confidence.", "The gap depends on the order: in r²SCAN+U and on the same k-points, another state, with opposed spins and no net moment, has a gap that is 0.32 eV wider."]}, "run_times": {"this_property": ["r²SCAN single point (6 atoms, 128 k-points, spin-polarised): 6 s on 4 vCPUs (Intel Xeon).", "NumPy and SciPy, dipolar sum over the spin density: 3 s on 4 vCPUs (Intel Xeon).", "r²SCAN single point with force-theorem magnetic anisotropy, continued from the converged state (6 atoms, 128 k-points, 1,024-point k-mesh for the non-self-consistent bands, spin-polarised): 41 s on 4 vCPUs (Intel Xeon).", "Together these used 3.3 vCPU-minutes."]}}